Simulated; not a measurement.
{"formula": "Cs2Ni3RhF12", "space_group": "R-3m", "property": "band gap", "method": {"name": "HSE06, without phonons or spin–orbit coupling", "program": "dft", "known_error": "In our tests HSE06 and r²SCAN disagreed on which magnets are half-metals, as on Co₂MnSi and Co₂FeSi, and we have no test of one spin's gap against measurement."}, "notes": ["HSE06 exaggerates a metal's splitting of the spins, and can make a half-metal of one that really has no such gap, or no moments.", "The calculation keeps the crystal's symmetry, so it could miss a gap that needs orbitals or charges to order, or atoms to pair.", "Spin–orbit coupling, which is left out, can open a gap in a partly filled 4d or 5d shell.", "The remaining notes are on the crystal's structure and ground state.", "r²SCAN+U can choose the wrong magnetic order, or give one to a crystal that really has none."], "caution": "The crystal's structure or ground state is in some doubt; see the notes after the results.", "structure": {"cell": {"a": 7.232, "c": 18.208}, "sites": [["Cs", "6c", 0, 0, 0.3837], ["Ni", "9d", 0.5, 0, 0.5], ["Rh", "3a", 0, 0, 0], ["F", "18h", 0.1295, 0.8705, 0.1878], ["F", "18h", 0.1313, 0.8687, 0.9425]], "relaxed_in": "r²SCAN+U (U = 2.4 eV on Ni)", "starting_structure": "a calculated one from the Alexandria database"}, "values": {"band_gap_eV": 0.0, "gap_of_one_spin_eV": 4.56, "sizes_of_the_largest_moments_within_atomic_spheres_μB": {"Ni": 1.58}}, "ground_state": {"method": "r²SCAN+U", "program": "dft", "energy_above_hull_meV_per_atom": 29, "band_gap_eV": 0.0, "magnetic_order": "ferromagnetic"}, "notes_on_the_results": {"notes": ["The bands touch, cross or nearly do, so any gap is under 0.05 eV.", "The band edges aren't followed once the gap has closed, so how far the bands overlap or have crossed is unknown.", "It is a half-metal in HSE06: the minority spin has a gap of 4.56 eV, with the Fermi level about 0.4 eV above the gap's lower edge.", "In r²SCAN+U it is a half-metal too.", "The remaining notes are on the crystal's structure and ground state.", "The ground state's Fermi level lies about 0.4 eV below a gap of about 2.1 eV, with 1 hole between them for every 18 atoms.", "The crystal comes out as a metal with its U, which suits insulators: a U favours moments, and an order of charges or orbitals that would open a gap can be missed."]}, "run_times": {"this_property": ["HSE06 single point with band energies (18 atoms, 4×4×4 k-mesh, bands at 3 k-points, spin-polarised): 12 min on 16 vCPUs (Intel Xeon).", "HSE06 single point with band energies (18 atoms, 4×4×4 k-mesh, bands at 3 k-points, spin-polarised): 4.1 min on 32 vCPUs (Intel Xeon).", "PBEsol+U single point, 2 runs (18 atoms, 2×2×2 k-mesh, spin-polarised): 22 to 25 s each on 4 vCPUs (Intel Xeon).", "PBEsol+U search for the lowest filling of the orbitals (18 atoms, 2×2×2 k-mesh, spin-polarised, light settings): 96 s on 4 vCPUs (Intel Xeon).", "Together these used 5.6 vCPU-hours."]}}